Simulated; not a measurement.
{"series": "Te on P in AlP", "what_changes": "the dopant's concentration, and with it the shape of its ordered array", "about": "These values are gathered from the members' own records, and the series may have further members that aren't given here. A pair of members is compared in the methods that have both. The methods disagree on it if two put it in opposite orders, each by more than any stated margin, and it's otherwise too close to tell if one is within that margin. Signs are counted likewise. A percentage is null where the mean size is within the margin. Agreement between methods doesn't show that they're right.", "quantities": [{"quantity": "free electrons for each dopant, with holes negative", "methods_and_checks": ["Plane-wave PAW calculations in VASP 6.6.1 (our patched build) of ordered supercells with the undoped lattice, on r²SCAN's structures (with rVV10 in a layered host), with no spin–orbit coupling. Our own script unfolds their bands onto the host's."], "members": [{"member": "1.56% of the P sites (3.8×10²⁰ cm⁻³)", "HSE06": 1.0, "r²SCAN": 1.0, "TASK": 1.0, "LAK": 1.0}, {"member": "3.12% of the P sites (7.6×10²⁰ cm⁻³)", "note": "In HSE06, r²SCAN, TASK and LAK its effect on the Fermi level is uncertain.", "HSE06": 1.0, "r²SCAN": 1.0, "TASK": 1.0, "LAK": 1.0}, {"member": "6.25% of the P sites (1.5×10²¹ cm⁻³)", "HSE06": 1.0, "r²SCAN": 1.0, "TASK": 1.0, "LAK": 1.0}], "agreement": {"margin": 0.15, "all methods": {"on_each_member's_sign": {"agree": 3, "disagree": 0}, "on_each_pair's_order": {"agree": 0, "disagree": 0, "too_close_to_tell": 3}}, "r²SCAN against HSE06": {"on_each_member's_sign": {"agree": 3, "disagree": 0}, "on_each_pair's_order": {"agree": 0, "disagree": 0, "too_close_to_tell": 3}, "mean_difference": 0.0, "mean_absolute_difference_as_percent_of_the_mean_size": 0.0, "mean_absolute_difference_in_changes_between_members_as_percent_of_their_mean_size": null}, "TASK against HSE06": {"on_each_member's_sign": {"agree": 3, "disagree": 0}, "on_each_pair's_order": {"agree": 0, "disagree": 0, "too_close_to_tell": 3}, "mean_difference": 0.0, "mean_absolute_difference_as_percent_of_the_mean_size": 0.0, "mean_absolute_difference_in_changes_between_members_as_percent_of_their_mean_size": null}, "LAK against HSE06": {"on_each_member's_sign": {"agree": 3, "disagree": 0}, "on_each_pair's_order": {"agree": 0, "disagree": 0, "too_close_to_tell": 3}, "mean_difference": 0.0, "mean_absolute_difference_as_percent_of_the_mean_size": 0.0, "mean_absolute_difference_in_changes_between_members_as_percent_of_their_mean_size": null}}}, {"quantity": "the change in the gap between the host's band edges, at the undoped lattice, in eV", "methods_and_checks": ["Plane-wave PAW calculations in VASP 6.6.1 (our patched build) of ordered supercells with the undoped lattice, on r²SCAN's structures (with rVV10 in a layered host), with no spin–orbit coupling. Our own script unfolds their bands onto the host's. None of these functionals has the carriers' dynamical screening, which narrows a real doped crystal's gap, and only the hybrid has part of their exchange. The gap's narrowing by carriers missed our check: for Si in β-Ga₂O₃ and Zn in GaAs, HSE06 gave only about 12% of that inferred from measurements, and the meta-GGAs about 5%. For 11 isovalent dopants in tetrahedral hosts and In₂O₃, HSE06's change of gap, with the lattice free, always had the measured sign, and a median error of 0.02 eV, or 18% (15 to 34% in the meta-GGAs). It missed our check on the differences between one host's dopants. The array's shape matters. For 147 dopants in two shapes of cell, scaled to one concentration, r²SCAN's change of gap differed by a median of 0.012 eV (28% of it), and for one in ten by over 0.04 eV, or more than its own size. The edges are the host's own, at Γ and at X, and each is the mean of any states that the dopant splits, at one k-point of the cell. Its own states, a split-off one or another valley may lie further into the gap."], "members": [{"member": "1.56% of the P sites (3.8×10²⁰ cm⁻³)", "HSE06": -0.034, "r²SCAN": -0.015, "TASK": -0.035, "LAK": -0.016}, {"member": "3.12% of the P sites (7.6×10²⁰ cm⁻³)", "note": "In HSE06, r²SCAN, TASK and LAK its effect on the Fermi level is uncertain.", "HSE06": -0.045, "r²SCAN": -0.018, "TASK": -0.053, "LAK": -0.022}, {"member": "6.25% of the P sites (1.5×10²¹ cm⁻³)", "HSE06": -0.083, "r²SCAN": -0.029, "TASK": -0.092, "LAK": -0.045}], "agreement": {"margin": 0.01, "all methods": {"on_each_member's_sign": {"agree": 3, "disagree": 0}, "on_each_pair's_order": {"agree": 2, "disagree": 0, "too_close_to_tell": 1}}, "r²SCAN against HSE06": {"on_each_member's_sign": {"agree": 3, "disagree": 0}, "on_each_pair's_order": {"agree": 2, "disagree": 0, "too_close_to_tell": 1}, "mean_difference": 0.0333, "mean_absolute_difference_as_percent_of_the_mean_size": 61.7, "mean_absolute_difference_in_changes_between_members_as_percent_of_their_mean_size": 71.4}, "TASK against HSE06": {"on_each_member's_sign": {"agree": 3, "disagree": 0}, "on_each_pair's_order": {"agree": 3, "disagree": 0}, "mean_difference": -0.006, "mean_absolute_difference_as_percent_of_the_mean_size": 11.1, "mean_absolute_difference_in_changes_between_members_as_percent_of_their_mean_size": 16.3}, "LAK against HSE06": {"on_each_member's_sign": {"agree": 3, "disagree": 0}, "on_each_pair's_order": {"agree": 2, "disagree": 0, "too_close_to_tell": 1}, "mean_difference": 0.0263, "mean_absolute_difference_as_percent_of_the_mean_size": 48.8, "mean_absolute_difference_in_changes_between_members_as_percent_of_their_mean_size": 40.8}}}, {"quantity": "the change in the gap once the lattice is free, in eV", "methods_and_checks": ["Plane-wave PAW calculations in VASP 6.6.1 (our patched build) of ordered supercells with the undoped lattice, on r²SCAN's structures (with rVV10 in a layered host), with no spin–orbit coupling. Our own script unfolds their bands onto the host's. None of these functionals has the carriers' dynamical screening, which narrows a real doped crystal's gap, and only the hybrid has part of their exchange. The gap's narrowing by carriers missed our check: for Si in β-Ga₂O₃ and Zn in GaAs, HSE06 gave only about 12% of that inferred from measurements, and the meta-GGAs about 5%. For 11 isovalent dopants in tetrahedral hosts and In₂O₃, HSE06's change of gap, with the lattice free, always had the measured sign, and a median error of 0.02 eV, or 18% (15 to 34% in the meta-GGAs). It missed our check on the differences between one host's dopants. The array's shape matters. For 147 dopants in two shapes of cell, scaled to one concentration, r²SCAN's change of gap differed by a median of 0.012 eV (28% of it), and for one in ten by over 0.04 eV, or more than its own size. The edges are the host's own, at Γ and at X, and each is the mean of any states that the dopant splits, at one k-point of the cell. Its own states, a split-off one or another valley may lie further into the gap. To that is added the undoped host's change of gap, in r²SCAN, under the strain that would free the doped cell."], "members": [{"member": "1.56% of the P sites (3.8×10²⁰ cm⁻³)", "HSE06": -0.026, "r²SCAN": -0.007, "TASK": -0.027, "LAK": -0.009}, {"member": "3.12% of the P sites (7.6×10²⁰ cm⁻³)", "note": "In HSE06, r²SCAN, TASK and LAK its effect on the Fermi level is uncertain.", "HSE06": -0.029, "r²SCAN": -0.002, "TASK": -0.038, "LAK": -0.007}, {"member": "6.25% of the P sites (1.5×10²¹ cm⁻³)", "HSE06": -0.051, "r²SCAN": 0.003, "TASK": -0.06, "LAK": -0.013}], "agreement": {"margin": 0.01, "all methods": {"on_each_member's_sign": {"agree": 0, "disagree": 0, "too_close_to_tell": 3}, "on_each_pair's_order": {"agree": 0, "disagree": 0, "too_close_to_tell": 3}}, "r²SCAN against HSE06": {"on_each_member's_sign": {"agree": 0, "disagree": 0, "too_close_to_tell": 3}, "on_each_pair's_order": {"agree": 0, "disagree": 0, "too_close_to_tell": 3}, "mean_difference": 0.0333, "mean_absolute_difference_as_percent_of_the_mean_size": 94.3, "mean_absolute_difference_in_changes_between_members_as_percent_of_their_mean_size": 140.0}, "TASK against HSE06": {"on_each_member's_sign": {"agree": 3, "disagree": 0}, "on_each_pair's_order": {"agree": 2, "disagree": 0, "too_close_to_tell": 1}, "mean_difference": -0.00633, "mean_absolute_difference_as_percent_of_the_mean_size": 17.9, "mean_absolute_difference_in_changes_between_members_as_percent_of_their_mean_size": 32.0}, "LAK against HSE06": {"on_each_member's_sign": {"agree": 1, "disagree": 0, "too_close_to_tell": 2}, "on_each_pair's_order": {"agree": 0, "disagree": 0, "too_close_to_tell": 3}, "mean_difference": 0.0257, "mean_absolute_difference_as_percent_of_the_mean_size": 72.6, "mean_absolute_difference_in_changes_between_members_as_percent_of_their_mean_size": 84.0}}}, {"quantity": "the Fermi level's depth into the conduction band, in eV", "methods_and_checks": ["Plane-wave PAW calculations in VASP 6.6.1 (our patched build) of ordered supercells with the undoped lattice, on r²SCAN's structures (with rVV10 in a layered host), with no spin–orbit coupling. Our own script unfolds their bands onto the host's. The rise of the absorption edge, or of the Fermi level over the valence edge, missed our check: for 10 donors in oxides and GaN, HSE06's was always above the measured one, by a median of 0.24 eV, or 82%, and the meta-GGAs' by 0.23 to 0.29 eV. It had the right order in 39 of the 41 pairs of one lab's samples that differ by over 0.05 eV. Between two shapes of cell, for 120 donors and acceptors in r²SCAN, the dopant's effect on the Fermi level differed by a median of 0.006 eV (2% of its depth), and for one in ten by over 0.04 eV (9%). Its effect on the mass differed by under 4% of the mass for nine in ten."], "members": [{"member": "1.56% of the P sites (3.8×10²⁰ cm⁻³)", "HSE06": 0.23, "r²SCAN": 0.222, "TASK": 0.227, "LAK": 0.201}, {"member": "3.12% of the P sites (7.6×10²⁰ cm⁻³)", "note": "In HSE06, r²SCAN, TASK and LAK its effect on the Fermi level is uncertain.", "HSE06": 0.331, "r²SCAN": 0.324, "TASK": 0.329, "LAK": 0.295}, {"member": "6.25% of the P sites (1.5×10²¹ cm⁻³)", "HSE06": 0.491, "r²SCAN": 0.476, "TASK": 0.492, "LAK": 0.435}], "agreement": {"margin": 0.03, "all methods": {"on_each_member's_sign": {"agree": 3, "disagree": 0}, "on_each_pair's_order": {"agree": 3, "disagree": 0}}, "r²SCAN against HSE06": {"on_each_member's_sign": {"agree": 3, "disagree": 0}, "on_each_pair's_order": {"agree": 3, "disagree": 0}, "mean_difference": -0.01, "mean_absolute_difference_as_percent_of_the_mean_size": 2.9, "mean_absolute_difference_in_changes_between_members_as_percent_of_their_mean_size": 3.1}, "TASK against HSE06": {"on_each_member's_sign": {"agree": 3, "disagree": 0}, "on_each_pair's_order": {"agree": 3, "disagree": 0}, "mean_difference": -0.00133, "mean_absolute_difference_as_percent_of_the_mean_size": 0.6, "mean_absolute_difference_in_changes_between_members_as_percent_of_their_mean_size": 1.5}, "LAK against HSE06": {"on_each_member's_sign": {"agree": 3, "disagree": 0}, "on_each_pair's_order": {"agree": 3, "disagree": 0}, "mean_difference": -0.0403, "mean_absolute_difference_as_percent_of_the_mean_size": 11.5, "mean_absolute_difference_in_changes_between_members_as_percent_of_their_mean_size": 10.3}}}, {"quantity": "the electrons' optical mass, in free electron masses", "methods_and_checks": ["Plane-wave PAW calculations in VASP 6.6.1 (our patched build) of ordered supercells with the undoped lattice, on r²SCAN's structures (with rVV10 in a layered host), with no spin–orbit coupling. Our own script unfolds their bands onto the host's. The masses missed our check against measured plasma energies: for 10 pairs of host and dopant, HSE06's median error was 32%, and the meta-GGAs' 19 to 34%. In HSE06, Mo in In₂O₃ got no mass, and counts as a miss. P in Ge was within 1%, Sn in In₂O₃ about 10% too light, C in GaAs 45% too heavy, and Nb in SrTiO₃ 65% too light. Two labs' masses for Al in ZnO themselves differ by a factor of 1.8. Between two shapes of cell, for 120 donors and acceptors in r²SCAN, the dopant's effect on the Fermi level differed by a median of 0.006 eV (2% of its depth), and for one in ten by over 0.04 eV (9%). Its effect on the mass differed by under 4% of the mass for nine in ten."], "members": [{"member": "1.56% of the P sites (3.8×10²⁰ cm⁻³)", "HSE06": 0.366, "r²SCAN": 0.382, "TASK": 0.366, "LAK": 0.413}, {"member": "3.12% of the P sites (7.6×10²⁰ cm⁻³)", "note": "In HSE06, r²SCAN, TASK and LAK its effect on the Fermi level is uncertain.", "HSE06": 0.392, "r²SCAN": 0.413, "TASK": 0.389, "LAK": 0.439}, {"member": "6.25% of the P sites (1.5×10²¹ cm⁻³)", "HSE06": 0.416, "r²SCAN": 0.44, "TASK": 0.409, "LAK": 0.461}], "agreement": {"margin": 0.03, "all methods": {"on_each_member's_sign": {"agree": 3, "disagree": 0}, "on_each_pair's_order": {"agree": 1, "disagree": 0, "too_close_to_tell": 2}}, "r²SCAN against HSE06": {"on_each_member's_sign": {"agree": 3, "disagree": 0}, "on_each_pair's_order": {"agree": 1, "disagree": 0, "too_close_to_tell": 2}, "mean_difference": 0.0203, "mean_absolute_difference_as_percent_of_the_mean_size": 5.2, "mean_absolute_difference_in_changes_between_members_as_percent_of_their_mean_size": 16.0}, "TASK against HSE06": {"on_each_member's_sign": {"agree": 3, "disagree": 0}, "on_each_pair's_order": {"agree": 1, "disagree": 0, "too_close_to_tell": 2}, "mean_difference": -0.00333, "mean_absolute_difference_as_percent_of_the_mean_size": 0.9, "mean_absolute_difference_in_changes_between_members_as_percent_of_their_mean_size": 14.0}, "LAK against HSE06": {"on_each_member's_sign": {"agree": 3, "disagree": 0}, "on_each_pair's_order": {"agree": 1, "disagree": 0, "too_close_to_tell": 2}, "mean_difference": 0.0463, "mean_absolute_difference_as_percent_of_the_mean_size": 11.8, "mean_absolute_difference_in_changes_between_members_as_percent_of_their_mean_size": 4.0}}}, {"quantity": "the electrons' optical mass over that of the undoped host's rigid bands with as many, less one, in %", "methods_and_checks": ["Plane-wave PAW calculations in VASP 6.6.1 (our patched build) of ordered supercells with the undoped lattice, on r²SCAN's structures (with rVV10 in a layered host), with no spin–orbit coupling. Our own script unfolds their bands onto the host's. Between two shapes of cell, for 120 donors and acceptors in r²SCAN, the dopant's effect on the Fermi level differed by a median of 0.006 eV (2% of its depth), and for one in ten by over 0.04 eV (9%). Its effect on the mass differed by under 4% of the mass for nine in ten."], "members": [{"member": "1.56% of the P sites (3.8×10²⁰ cm⁻³)", "HSE06": -2.0, "r²SCAN": -1.0, "TASK": -2.0, "LAK": -1.0}, {"member": "3.12% of the P sites (7.6×10²⁰ cm⁻³)", "note": "In HSE06, r²SCAN, TASK and LAK its effect on the Fermi level is uncertain.", "HSE06": -4.0, "r²SCAN": -2.0, "TASK": -4.0, "LAK": -2.0}, {"member": "6.25% of the P sites (1.5×10²¹ cm⁻³)", "HSE06": -6.0, "r²SCAN": -4.0, "TASK": -7.0, "LAK": -5.0}], "agreement": {"margin": 8.0, "all methods": {"on_each_member's_sign": {"agree": 0, "disagree": 0, "too_close_to_tell": 3}, "on_each_pair's_order": {"agree": 0, "disagree": 0, "too_close_to_tell": 3}}, "r²SCAN against HSE06": {"on_each_member's_sign": {"agree": 0, "disagree": 0, "too_close_to_tell": 3}, "on_each_pair's_order": {"agree": 0, "disagree": 0, "too_close_to_tell": 3}, "mean_difference": 1.67, "mean_absolute_difference_as_percent_of_the_mean_size": null, "mean_absolute_difference_in_changes_between_members_as_percent_of_their_mean_size": null}, "TASK against HSE06": {"on_each_member's_sign": {"agree": 0, "disagree": 0, "too_close_to_tell": 3}, "on_each_pair's_order": {"agree": 0, "disagree": 0, "too_close_to_tell": 3}, "mean_difference": -0.333, "mean_absolute_difference_as_percent_of_the_mean_size": null, "mean_absolute_difference_in_changes_between_members_as_percent_of_their_mean_size": null}, "LAK against HSE06": {"on_each_member's_sign": {"agree": 0, "disagree": 0, "too_close_to_tell": 3}, "on_each_pair's_order": {"agree": 0, "disagree": 0, "too_close_to_tell": 3}, "mean_difference": 1.33, "mean_absolute_difference_as_percent_of_the_mean_size": null, "mean_absolute_difference_in_changes_between_members_as_percent_of_their_mean_size": null}}}, {"quantity": "the lattice's mean linear strain over the dopants' density, in Å³", "methods_and_checks": ["r²SCAN in VASP 6.6.1 (our patched build): the stress of an ordered supercell, relaxed at the undoped lattice, over the host's stiffness. Against measured lattices, for 17 dopants in Si, Ge, diamond, GaAs, GaSb and two oxides, the median error in the strain over the dopants' density was 0.25 Å³, or 9%, with every sign right, which passed our check. In those oxides, Nb's in SrTiO₃ was 1% too large, and Sn's in In₂O₃ 37% too small. It has no layered host."], "members": [{"member": "1.56% of the P sites (3.8×10²⁰ cm⁻³)", "r²SCAN": 3.75}, {"member": "3.12% of the P sites (7.6×10²⁰ cm⁻³)", "note": "In HSE06, r²SCAN, TASK and LAK its effect on the Fermi level is uncertain.", "r²SCAN": 3.83}, {"member": "6.25% of the P sites (1.5×10²¹ cm⁻³)", "r²SCAN": 3.92}]}]}